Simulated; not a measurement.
{"formula": "Tl2YbP4O12", "space_group": "I-4", "property": "electric field gradients and quadrupole couplings", "method": {"name": "r²SCAN", "program": "dft", "known_error": "In our tests on 74 crystals, 83 quadrupole couplings of various elements lay typically 10% from the measured ones, and within 25% four times in five, though small ones can be far off."}, "notes": ["The gradients are for atoms at rest. Vzz is the tensor's principal value of largest size. A coupling is the size of eQVzz/h, for the isotope's tabulated quadrupole moment Q (Stone, IAEA, INDC(NDS)-0833, 2021). A site's number counts its element's sites in the structure's order.", "Spin–orbit coupling is left out, which can move the gradients at and beside Tl and Yb. In our tests it moved some heavy elements' by next to nothing, and Bi's in Bi₂Se₃ by over half.", "We haven't compared a gradient at Tl with measurement, so the known error doesn't cover it.", "The remaining notes are on the crystal's structure and ground state.", "r²SCAN binds trivalent Yb too weakly, by about 0.6 eV for each Yb atom beyond its usual error, and divalent YbCl₂ by 0.4, in our tests against measurement.", "r²SCAN puts ytterbium's filled 4f states too high, so the real gap may be much wider than r²SCAN's."], "values": {"sites": {"Tl": {"Vzz_1e21_V_per_m2": 8.47, "asymmetry": 0.33}, "Yb": {"Vzz_1e21_V_per_m2": null}, "P": {"Vzz_1e21_V_per_m2": -8.18, "asymmetry": 0.56}, "O1": {"Vzz_1e21_V_per_m2": 12.6, "asymmetry": 0.49, "Vzz_axis": "at 26° to its shortest bond (to P)", "isotope": "17O", "quadrupole_coupling_size_MHz": 7.78, "highest_NQR_line_MHz": 2.24}, "O2": {"Vzz_1e21_V_per_m2": 7.95, "asymmetry": 0.16, "Vzz_axis": "towards a neighbouring P", "isotope": "17O", "quadrupole_coupling_size_MHz": 4.92, "highest_NQR_line_MHz": 1.47}, "O3": {"Vzz_1e21_V_per_m2": 8.21, "asymmetry": 0.13, "Vzz_axis": "towards a neighbouring P", "isotope": "17O", "quadrupole_coupling_size_MHz": 5.08, "highest_NQR_line_MHz": 1.52}}}, "structure": {"cell": {"a": 7.545, "c": 9.939}, "sites": [["Tl", "4e", 0, 0, 0.1662], ["Yb", "2c", 0, 0.5, 0.25], ["P", "8g", 0.1577, 0.2141, 0.5295], ["O", "8g", 0.0485, 0.8112, 0.5709], ["O", "8g", 0.1216, 0.6765, 0.0514], ["O", "8g", 0.1862, 0.7399, 0.3438]], "relaxed_in": "r²SCAN", "starting_structure": "a guess, made by putting other elements into another crystal's structure, and relaxing or resizing it with learned potentials"}, "ground_state": {"method": "r²SCAN", "program": "dft", "energy_above_hull_meV_per_atom": 31, "magnetic_order": "none"}, "notes_on_the_results": {"notes": ["In 10²¹ V/m², Vzz comes out as −6.03 (asymmetry 0.00) at Yb. That isn't given as a value, since the f shell may be partly filled, and this calculation can't be relied on for which of its orbitals are filled.", "By Löwdin's projections, O1's p orbital along the axis of Vzz holds 1.48 electrons, and the two across it 1.79 each on average; O2's p orbital along the axis of Vzz holds 1.55 electrons, and the two across it 1.75 each on average; O3's p orbital along the axis of Vzz holds 1.55 electrons, and the two across it 1.75 each on average. These counts move charge from anions to cations, so they compare only between sites with like neighbours, and to about 0.03 electron. In our tests such counts followed large changes of a gradient, but not always those of about 10%.", "The remaining notes are on the crystal's structure and ground state.", "Spin–orbit coupling takes the ground state's density of states at the Fermi level from 0.00 to 1.20 per eV per atom."]}, "run_times": {"this_property": ["r²SCAN single point with electric field gradients, 2 runs (19 atoms): 36 s (300 k-points) and 79 s (9×9×9 k-mesh) on 16 vCPUs (Intel Xeon).", "r²SCAN single point (19 atoms, 300 k-points): 53 s on 16 vCPUs (Intel Xeon).", "Together these used 45 vCPU-minutes."]}}